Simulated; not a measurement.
{"formula": "Y5Au2Bi", "space_group": "I4/mcm", "property": "Mössbauer parameters", "of": {"nucleus": "197Au"}, "method": {"name": "r²SCAN", "program": "dft", "known_error": "Those of linear gold(I) were 11 to 38% too small, and those of square-planar gold(III) up to 1.9 mm/s off, most of all where the measured one is near zero."}, "notes": ["Spin–orbit coupling is left out, which can move the gradients at and beside Au and Bi. In our tests it moved some heavy elements' by next to nothing, and Bi's in Bi₂Se₃ by over half.", "The line was fitted to shifts from −1.47 to +2.45 mm/s, so one outside that range may be further off."], "structure": {"cell": {"a": 8.129, "c": 13.156}, "sites": [["Y", "4c", 0, 0, 0], ["Y", "16l", 0.1549, 0.6549, 0.1396], ["Au", "8h", 0.3623, 0.8623, 0], ["Bi", "4a", 0, 0, 0.25]], "relaxed_in": "r²SCAN", "starting_structure": "a calculated one from the Alexandria database"}, "values": {"sites": {"Au": {"isomer_shift_mm_per_s": null, "quadrupole_splitting_mm_per_s": -2.17, "Vzz_1e21_V_per_m2": -19.3, "asymmetry": 0.61, "Vzz_axis": "at right angles to c"}}}, "ground_state": {"method": "r²SCAN", "program": "dft", "energy_above_hull_meV_per_atom": 7, "magnetic_order": "none"}, "notes_on_the_results": {"notes": ["The parameters are for atoms at rest. Velocities are for the γ ray of 77.3 keV. The splitting has the sign of eQVzz, for the ground level's tabulated quadrupole moment Q of +547 mb (Stone, IAEA, INDC(NDS)-0833, 2021).", "At Au the isomer shift comes out as +6.59 mm/s.", "By Löwdin's projections in the DFT code, Au's d orbitals hold 9.52 electrons, and dxy + dx²−y² − (dxz + dyz)/2 − dz² is +0.02, with z along the axis of Vzz. These counts move charge from anions to cations, so they compare only between sites with like neighbours, and to about 0.03 electron. A positive imbalance makes Vzz more positive, but uneven p orbitals, which aren't counted, often outweigh it.", "The isomer shift is against a source in Pt, from the density at the nucleus by a straight line that is fitted to the measured shifts of 12 sites. It misses those by nearly a fifth of their range, so the shift isn't given as a value."]}, "run_times": {"this_property": ["r²SCAN single point with electric field gradients (16 atoms, 432 k-points): 1.9 min on 4 vCPUs (Intel Xeon).", "r²SCAN single point with electric field gradients on a coarser k-mesh as a check (16 atoms, 200 k-points): 59 s on 4 vCPUs (Intel Xeon).", "r²SCAN single point (16 atoms, 200 k-points): 54 s on 4 vCPUs (Intel Xeon).", "Together these used 15 vCPU-minutes."]}}